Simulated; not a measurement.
{"formula": "TiTa3Ge2C2", "space_group": "P3m1", "property": "optical response and colour of a metal", "method": {"name": "r²SCAN", "program": "dft", "known_error": "In our tests on 21 metals, its reflectance near 633 nm missed the measured one by 4 percentage points in the median, but by 19 to 28 in copper, TiN and AuAl₂, and in an earlier test by 38 in VN."}, "notes": ["The spectrum is that of independent particles, without local fields or spin–orbit coupling. The free electrons' damping isn't calculated, but taken as 0.1 eV. The transitions between bands are smeared by 0.1 eV, and their lifetimes, which would smooth peaks and dips, are left out.", "A reflectance is a flat surface's at normal incidence, and the colour is that of its mirror reflection in daylight. They and ε are means over polarisations. The film is free-standing and has that mean ε, and the sunlight is AM1.5G. The sphere is far smaller than the wavelength, and a value for a range is a mean over photon energy. The dip is the lowest clear local minimum from 390 to 750 nm, and its place is only rough.", "The lowest plasmon is taken as the first energy at which ε₁ rises through zero with an ε₂ under 2, or under 5 if that zero is sharp. The strongest peak of energy loss can lie far higher. Over 8 eV ε₁ often grazes zero, so the plasmon can be many eV wide, and another zero could have counted. Its energy hasn't been tested against measurement."], "values": {"unscreened_plasma_energy_of_free_electrons_eV": 4.6, "least_unscreened_plasma_energy_over_polarisations_eV": 3.66, "polarisation_of_plasmon_and_onset": "across c", "lowest_plasmon_eV": 21.55, "interband_onset_eV": null, "reflectance_percent": {"450 nm": 45, "550 nm": 49, "633 nm": 51, "650 nm": 51}, "permittivity_at_633_nm": {"ε1": 1.3, "ε2": 18}, "dip_in_reflectance": {"wavelength_nm": 410, "reflectance_percent": 44}, "interband_ε2": {"0.5 eV": 61, "0.75 eV": 45, "1 eV": 33, "1.25 eV": 30, "1.5 eV": 29, "2 eV": 18, "3 eV": 14, "5 eV": 12}, "colour_CIELAB": {"L*": 76, "a*": 0, "b*": 5, "C*": 5}, "sunlight_absorbed_by_an_opaque_piece_percent": 42, "daylight_through_a_10_nm_film_percent": 26, "width_of_hyperbolic_range_eV": 0.0, "absorption_of_a_small_sphere_in_water_um2_per_um3": {"400 to 700 nm": 14, "700 to 1350 nm": 5.1}, "mean_interband_ε2_from_800_to_2500_nm": 37}, "structure": {"cell": {"a": 3.197, "c": 12.595}, "sites": [["Ti", "1a", 0, 0, 0], ["Ta", "1a", 0, 0, 0.3164], ["Ta", "1b", "1/3", "2/3", 0.503], ["Ta", "1b", "1/3", "2/3", 0.8166], ["Ge", "1a", 0, 0, 0.6596], ["Ge", "1b", "1/3", "2/3", 0.1561], ["C", "1c", "2/3", "1/3", 0.4093], ["C", "1c", "2/3", "1/3", 0.9114]], "relaxed_in": "r²SCAN", "starting_structure": "a calculated one from the Open Quantum Materials Database"}, "ground_state": {"method": "r²SCAN", "program": "dft", "energy_above_hull_meV_per_atom": 10, "magnetic_order": "none"}, "notes_on_the_results": {"notes": ["The free electrons' plasma energy is 4.60 eV (5.0 across c and 3.7 along c). The plasmon is given for light polarised across c, where the crystal conducts best. That polarisation's ε₁ first rises through zero at 1.87 eV, but with an ε₂ of 16 that is too damped to count as a plasmon. The lowest zero that is sharp, or has little loss, is the plasmon at 21.55 eV.", "For light polarised across c, the ε₂ of the transitions between bands is already over 1 at 0.3 eV, the lowest energy that is looked at, so no onset is given. A clear window, in which it stays under 1 just above the plasmon, is looked for only where the plasmon lies under 5 eV.", "At 633 nm, by axis, ε is 2.9 + 17i across c and −1.8 + 19i along c. Depending on the polarisation, it reflects 49% across c and 55% along c, a contrast of 6 points.", "The absorption of a small sphere of it in water has no strong, clear peak between 0.5 and 5 eV, but rises to 42 μm² per μm³ by 5 eV. The sphere's plasmon needs ε₁ near −3.5 and a small ε₂.", "From 4.80 eV to 6.25 eV, ε₁ is negative for one polarisation and positive for another, and that is the widest of several such stretches. But to count as hyperbolic it has to be larger in size than ε₂ in both, and no such range is 0.05 eV wide. Within that stretch it comes nearest at 5.96 eV, where ε is −1.9 + 9.6i across c and 2.4 + 12i along c."]}, "run_times": {"this_property": ["r²SCAN single point with independent-particle optics (8 atoms, 784 k-points, 100 bands, k·p interpolation between the k-points): 80 s on 4 vCPUs (AMD EPYC)."]}}